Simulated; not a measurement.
{"material": "amorphous SiO₂/largely crystalline HfO₂ with an oxide layer of 50% Sn and 50% Sr", "family": "dipole layers between amorphous silica and largely crystalline hafnia", "design": {"dopant": "Sr", "codopant": "Sn", "share": 50}, "added_cations_1e14_per_cm2": {"Sn": 3.63, "Sr": 3.63}, "method": "Learned potentials made this structure. NEP89 quenched the two films, and PET-MAD relaxed them, and then, with every mass set to 25 u, melted the middle of the stack at 5000 K, held it at 3200 K for 4.5 ps, cooled it to 1400 K in 9 ps and then to 100 K, and relaxed it. r²SCAN at 500 eV (PAW, Γ point, dipole correction) then relaxed it for up to 12 steps, towards 0.12 eV/Å. Atoms tagged 0 stayed where the potentials put them, and those tagged 2 moved as one body. The undoped stacks' and crystalline oxides' values were calculated beforehand in the DFT code, with the same PAW files. A threshold shift is the vacuum step of a blank, which is the same stack with a layer of HfO₂, less this stack's.", "check_against_measurements": "This method missed its check: for six elements, differences between mean shifts were 0.32 V off, where 0.25 was allowed and predicting no change gives 0.44. That supports a large change's direction, and not its size. The other quantities are unchecked. No measured shift was compared for Sn. Measured with Sr alone, in other stacks: the most negative of five caps of unknown dose (Kirsch et al., Applied Physics Letters, 2008), whose shifts were 0.25 to 0.6 V in size (Sivasubramani et al., VLSI Symposium 2007).", "limits": "There is no silicon channel, gate metal or fixed charge, and the layer was put at the interface by hand. The potentials have no explicit long-range electrostatics. PET-MAD's energies favour large dipoles more than r²SCAN's do, so it probably exaggerates differences between layers. The slab's free faces can set its gap. The melt's height is fixed by an assumed volume for each oxide, which the added thickness mostly repeats.", "note": "This is one small glass. Its step scatters from glass to glass by 0.6 to 1.2 V, depending on the layer, so only the mean of many is a prediction. A state's shares are as the DFT code divides it among the atoms, and another division would give other shares.", "zero_of_the_shifts": "The blank only adds HfO₂ to HfO₂, which should shift nothing, yet its vacuum step lies 0.26 ± 0.05 V from that of the stack with no layer, for an unknown cause. So the zero of these shifts is unsure by about that much, and those from the blank were mostly more negative than the measured ones.", "threshold_shift_of_all_cells_V": {"mean": -0.624, "standard_error": 0.077, "cells": 123, "mean_from_the_stack_with_no_layer": -0.378}, "r2SCAN": {"vacuum_step_hafnia_less_silica_eV": 0.154, "slab_gap_eV": 2.759, "highest_filled_state_shares": {"O": 0.94, "Si": 0.0, "Hf": 0.05, "Sn": 0.0, "Sr": 0.01}, "lowest_empty_state_shares": {"O": 0.59, "Si": 0.02, "Hf": 0.05, "Sn": 0.31, "Sr": 0.03}, "threshold_shift_V": -1.549, "largest_force_left_eV_per_angstrom": 0.638, "dopants": {"Sn": {"effective_coordination_number": 4.7, "oxygen_bond_angstrom": 2.001, "share_of_its_oxygens_on_Si": 0.27, "share_of_its_oxygens_on_Hf": 0.47}, "Sr": {"effective_coordination_number": 4.96, "oxygen_bond_angstrom": 2.476, "share_of_its_oxygens_on_Si": 0.38, "share_of_its_oxygens_on_Hf": 0.62}}, "Si_O_Si_bridges": 43, "oxygens_on_one_Si": 10, "O_O_bonds": 0}, "structure_from_the_learned_potentials": {"cell_angstrom": [10.5, 10.5, 29.0], "elements": "O O Si O Si O O O O O Si Si O O O O O O O Si O O Si O O O O O Si O O O O Si O Si O Si O O Si O O O Si O O O Si O Si Si Si Si Si O O O O O O O O O Si Si Si Si O Si O Si O O O Hf O O O O O O O Hf Hf O O O O O Hf Hf O O O O O O Hf Hf O O Hf O Hf O O Hf Hf O Hf Hf O O Hf O Hf O O Hf O O O O O O Hf O Hf O O Hf O O O Hf O Hf Hf O O Hf Hf O Sn Sr Sn O O Sr O O Sr Sr O O O O Sn O O Sn O O", "tags": "11101100100001111100010011001010101110101001101101000000001100000111111121221212111222211121221111211111122112211222122221212222112211121122211211111111111111111111", "positions_angstrom": [[2.567, 3.714, 11.814], [10.153, 4.733, 9.322], [1.266, 0.747, 9.086], [2.556, 7.418, 8.558], [0.244, 8.627, 17.472], [5.469, 2.628, 11.41], [2.048, 0.667, 7.73], [3.734, 3.728, 5.797], [1.354, 9.675, 9.639], [0.396, 8.59, 7.513], [4.088, 7.032, 8.207], [5.14, 9.681, 6.678], [4.251, 5.845, 7.12], [0.729, 1.739, 12.334], [3.017, 8.856, 13.882], [7.623, 3.756, 12.458], [0.33, 7.299, 9.824], [0.638, 5.401, 11.573], [7.866, 5.01, 7.408], [4.957, 4.532, 6.481], [5.914, 10.472, 7.88], [8.208, 10.484, 9.174], [1.022, 4.642, 8.371], [4.654, 8.32, 7.417], [8.911, 1.821, 10.843], [6.358, 8.863, 9.983], [7.579, 8.41, 7.709], [7.849, 2.363, 8.147], [9.652, 1.148, 12.165], [9.134, 9.117, 5.636], [9.887, 10.061, 12.017], [1.551, 3.405, 7.459], [7.067, 4.134, 9.83], [1.189, 8.236, 8.861], [7.347, 9.042, 12.459], [10.099, 5.958, 10.445], [5.237, 10.491, 11.726], [7.139, 3.821, 8.227], [3.145, 6.244, 11.55], [9.204, 5.132, 5.265], [2.132, 5.083, 11.093], [6.347, 9.361, 5.603], [3.873, 10.435, 6.005], [2.204, 4.89, 9.466], [6.069, 9.117, 11.548], [7.524, 7.031, 5.522], [5.588, 5.257, 11.664], [0.706, 8.926, 15.925], [2.306, 0.413, 6.147], [2.1, 1.588, 10.192], [7.704, 5.474, 5.859], [7.001, 9.549, 8.703], [0.225, 5.644, 5.653], [2.143, 3.384, 5.917], [7.676, 8.526, 6.083], [5.615, 3.677, 7.698], [6.231, 4.824, 5.453], [2.024, 1.841, 5.414], [4.846, 6.623, 9.558], [10.326, 1.378, 8.768], [0.423, 7.21, 5.196], [0.58, 5.734, 7.246], [1.295, 9.807, 5.481], [1.266, 4.502, 5.088], [0.193, 8.676, 5.921], [4.714, 6.49, 11.167], [6.495, 3.93, 11.346], [8.77, 1.483, 9.24], [8.82, 6.581, 11.156], [5.008, 1.443, 12.423], [3.337, 1.41, 12.522], [2.152, 2.179, 11.713], [9.117, 6.83, 22.077], [5.752, 6.645, 14.372], [7.367, 9.583, 23.851], [5.62, 8.294, 23.471], [4.147, 3.154, 19.128], [2.121, 4.31, 21.888], [2.384, 0.551, 17.925], [3.871, 1.9, 23.91], [9.217, 4.798, 18.059], [4.103, 2.276, 16.324], [5.046, 5.183, 17.585], [9.123, 3.052, 23.475], [0.369, 0.466, 22.377], [5.625, 4.302, 21.891], [0.373, 1.9, 23.904], [7.443, 1.597, 15.929], [0.442, 0.124, 20.306], [7.604, 5.566, 20.11], [9.118, 8.295, 23.47], [8.124, 6.88, 18.557], [3.864, 9.584, 23.845], [7.368, 7.143, 23.898], [6.85, 3.297, 19.519], [5.735, 1.587, 13.853], [3.761, 5.609, 20.212], [3.304, 7.052, 15.695], [7.369, 5.711, 22.371], [9.096, 0.066, 19.586], [7.961, 8.795, 19.228], [0.943, 2.823, 16.392], [5.877, 9.146, 19.693], [9.13, 1.968, 19.05], [2.319, 10.025, 19.602], [3.866, 7.145, 23.897], [3.869, 4.34, 23.843], [2.521, 2.453, 17.673], [0.112, 4.651, 16.534], [0.364, 9.586, 23.842], [3.867, 5.714, 22.371], [7.509, 5.855, 15.077], [1.495, 8.505, 18.5], [7.373, 1.898, 23.912], [3.87, 0.466, 22.383], [0.371, 4.341, 23.839], [9.124, 8.061, 12.524], [5.623, 9.553, 21.893], [2.12, 6.833, 22.073], [5.623, 3.049, 23.478], [2.122, 1.581, 22.089], [5.706, 0.441, 18.215], [5.619, 6.827, 22.081], [3.939, 8.805, 19.52], [2.116, 9.556, 21.887], [9.121, 4.306, 21.888], [2.122, 3.052, 23.473], [5.622, 1.577, 22.096], [5.51, 1.799, 19.698], [7.13, 0.439, 20.329], [9.12, 1.581, 22.091], [7.37, 0.464, 22.384], [0.232, 5.252, 20.264], [7.368, 6.636, 16.812], [0.595, 7.93, 13.029], [2.118, 8.297, 23.467], [1.948, 4.838, 17.771], [5.545, 4.992, 19.381], [0.368, 5.716, 22.366], [7.374, 4.339, 23.846], [9.113, 9.556, 21.891], [8.91, 3.834, 19.731], [1.985, 4.5, 19.793], [0.369, 7.145, 23.893], [4.665, 8.181, 14.71], [4.154, 4.674, 15.45], [7.573, 2.815, 14.271], [8.964, 4.192, 15.267], [5.005, 7.912, 11.9], [9.847, 1.059, 16.044], [3.956, 0.651, 20.355], [1.475, 2.707, 19.387], [1.894, 9.649, 12.056], [3.46, 7.033, 18.078], [5.426, 9.564, 15.81], [0.949, 5.777, 15.183], [8.662, 7.128, 14.113], [6.337, 4.192, 14.893], [1.557, 7.582, 14.729], [9.852, 9.96, 17.806], [8.976, 1.507, 13.588], [5.579, 0.978, 16.189], [9.922, 7.262, 17.616], [5.985, 7.221, 19.123]]}, "structure_after_r2SCAN": {"cell_angstrom": [10.5, 10.5, 29.0], "elements": "O O Si O Si O O O O O Si Si O O O O O O O Si O O Si O O O O O Si O O O O Si O Si O Si O O Si O O O Si O O O Si O Si Si Si Si Si O O O O O O O O O Si Si Si Si O Si O Si O O O Hf O O O O O O O Hf Hf O O O O O Hf Hf O O O O O O Hf Hf O O Hf O Hf O O Hf Hf O Hf Hf O O Hf O Hf O O Hf O O O O O O Hf O Hf O O Hf O O O Hf O Hf Hf O O Hf Hf O Sn Sr Sn O O Sr O O Sr Sr O O O O Sn O O Sn O O", "tags": "11101100100001111100010011001010101110101001101101000000001100000111111121221212111222211121221111211111122112211222122221212222112211121122211211111111111111111111", "positions_angstrom": [[2.436, 3.655, 11.873], [10.144, 4.731, 9.304], [1.24, 0.741, 9.076], [2.556, 7.418, 8.558], [-0.362, 8.282, 17.509], [5.294, 2.752, 11.351], [2.048, 0.667, 7.73], [3.734, 3.728, 5.797], [1.34, 9.678, 9.649], [0.396, 8.59, 7.513], [4.088, 7.032, 8.207], [5.14, 9.681, 6.678], [4.251, 5.845, 7.12], [0.637, 1.626, 12.331], [2.666, 8.69, 14.072], [7.52, 3.716, 12.432], [0.331, 7.299, 9.826], [0.598, 5.396, 11.558], [7.866, 5.01, 7.408], [4.957, 4.532, 6.481], [5.914, 10.472, 7.88], [8.215, 10.472, 9.152], [1.022, 4.642, 8.371], [4.654, 8.32, 7.417], [8.88, 1.785, 10.834], [6.376, 8.831, 9.969], [7.579, 8.41, 7.709], [7.849, 2.363, 8.147], [9.535, 1.091, 12.195], [9.134, 9.117, 5.636], [9.744, 9.992, 12.083], [1.551, 3.405, 7.459], [7.032, 4.146, 9.819], [1.189, 8.236, 8.861], [7.18, 9.05, 12.488], [10.069, 5.962, 10.431], [5.245, 10.61, 11.501], [7.139, 3.821, 8.227], [3.116, 6.172, 11.578], [9.204, 5.132, 5.265], [2.09, 5.028, 11.113], [6.347, 9.361, 5.603], [3.873, 10.435, 6.005], [2.193, 4.857, 9.482], [5.962, 9.167, 11.502], [7.524, 7.031, 5.522], [5.635, 5.379, 11.668], [0.074, 8.614, 15.956], [2.306, 0.413, 6.147], [2.006, 1.651, 10.157], [7.704, 5.474, 5.859], [7.001, 9.549, 8.703], [0.225, 5.644, 5.653], [2.143, 3.384, 5.917], [7.676, 8.526, 6.083], [5.615, 3.677, 7.698], [6.231, 4.824, 5.453], [2.024, 1.841, 5.414], [4.808, 6.606, 9.561], [10.301, 1.353, 8.722], [0.423, 7.21, 5.196], [0.58, 5.734, 7.246], [1.295, 9.807, 5.481], [1.266, 4.502, 5.088], [0.193, 8.676, 5.921], [4.656, 6.534, 11.177], [6.413, 3.978, 11.323], [8.76, 1.472, 9.234], [8.771, 6.57, 11.114], [4.909, 1.482, 12.303], [3.248, 1.315, 12.449], [2.043, 2.113, 11.716], [8.531, 6.231, 22.123], [5.28, 6.636, 14.383], [6.782, 8.984, 23.896], [5.034, 7.695, 23.517], [3.609, 2.739, 19.106], [1.536, 3.711, 21.933], [1.887, 0.158, 17.425], [3.285, 1.301, 23.955], [8.642, 4.426, 18.057], [3.659, 2.146, 16.094], [4.505, 4.832, 17.638], [8.538, 2.452, 23.521], [-0.217, -0.133, 22.422], [5.039, 3.703, 21.936], [-0.213, 1.301, 23.95], [7.162, 1.611, 15.893], [-0.13, -0.349, 20.304], [7.072, 5.111, 20.142], [8.532, 7.696, 23.515], [7.559, 6.449, 18.581], [3.279, 8.985, 23.891], [6.783, 6.543, 23.943], [6.29, 2.867, 19.574], [5.602, 1.594, 13.739], [3.146, 5.016, 20.279], [2.938, 7.012, 16.005], [6.783, 5.112, 22.417], [8.511, -0.37, 19.627], [7.364, 8.327, 19.23], [0.365, 2.539, 16.288], [5.28, 8.601, 19.816], [8.608, 1.543, 19.14], [1.748, 10.022, 19.316], [3.28, 6.545, 23.943], [3.283, 3.74, 23.888], [2.054, 2.102, 17.374], [-0.384, 4.401, 16.596], [-0.221, 8.986, 23.887], [3.282, 5.114, 22.417], [7.048, 5.834, 15.052], [0.891, 8.284, 18.514], [6.787, 1.299, 23.958], [3.284, -0.133, 22.429], [-0.215, 3.742, 23.884], [8.898, 7.996, 12.582], [5.037, 8.954, 21.938], [1.534, 6.233, 22.119], [5.038, 2.449, 23.523], [1.536, 0.981, 22.134], [5.243, 0.417, 18.021], [5.033, 6.227, 22.126], [3.455, 8.675, 19.099], [1.531, 8.957, 21.933], [8.536, 3.706, 21.933], [1.536, 2.453, 23.519], [5.036, 0.978, 22.141], [4.982, 1.371, 19.701], [6.508, -0.081, 20.337], [8.534, 0.982, 22.137], [6.785, -0.136, 22.43], [-0.253, 4.4, 20.265], [6.758, 6.49, 16.828], [0.34, 7.774, 13.128], [1.532, 7.697, 23.512], [1.385, 4.219, 17.928], [4.981, 4.536, 19.429], [-0.218, 5.116, 22.411], [6.788, 3.74, 23.891], [8.527, 8.956, 21.936], [8.369, 3.418, 19.75], [1.574, 3.63, 19.88], [-0.216, 6.546, 23.939], [4.284, 8.142, 15.038], [3.791, 4.612, 15.433], [7.345, 2.804, 14.239], [8.574, 4.227, 15.224], [4.815, 8.024, 11.796], [9.423, 0.617, 15.995], [3.4, 0.234, 20.378], [1.258, 1.775, 19.282], [1.712, 9.479, 12.152], [2.66, 6.568, 18.372], [5.313, 9.681, 15.43], [0.72, 5.596, 15.448], [8.304, 7.026, 14.101], [5.978, 4.142, 14.76], [1.217, 7.418, 14.88], [9.182, 9.572, 17.811], [8.813, 1.497, 13.576], [5.289, 1.012, 16.109], [9.41, 6.844, 17.66], [5.362, 6.713, 19.334]]}, "run_times": ["melt and quench of 2 cells with the learned potential PET-MAD, 64 runs (164 atoms): 2,154 to 6,388 s each on 4 vCPUs (AMD EPYC, Intel Xeon).", "r²SCAN relaxation, 127 runs (164 atoms): 113 to 1,072 s each on 16 vCPUs (AMD EPYC, Intel Xeon).", "HSE06 single point, 3 runs (164 atoms): 432 to 1,224 s each on 16 vCPUs (AMD EPYC, Intel Xeon)."]}